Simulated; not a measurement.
{"material": "amorphous SiO₂/largely crystalline HfO₂ with an oxide layer of 50% Sr and 50% Zr, at 10.9×10¹⁴ cations/cm²", "family": "thinner and thicker dipole layers between amorphous silica and largely crystalline hafnia", "design": {"dopant": "Zr", "codopant": "Sr", "share": 50, "cations": 12}, "added_cations_1e14_per_cm2": {"Sr": 5.44, "Zr": 5.44}, "method": "Learned potentials made this structure. NEP89 quenched the two films, and PET-MAD relaxed them, and then, with every mass set to 25 u, melted the middle of the stack at 5000 K, held it at 3200 K for 4.5 ps, cooled it to 1400 K in 9 ps and then to 100 K, and relaxed it. r²SCAN at 500 eV (PAW, Γ point, dipole correction) then relaxed it for up to 12 steps, towards 0.12 eV/Å. Atoms tagged 0 stayed where the potentials put them, and those tagged 2 moved as one body. The undoped stacks' and crystalline oxides' values were calculated beforehand in the DFT code, with the same PAW files. A threshold shift is the vacuum step of a blank, which is the same stack with a layer of HfO₂, less this stack's. The blank's layer has as many cations as this one. What HSE06 adds to the blank is taken from a blank with eight. No cell was tested for whether bonds still join the silica to the hafnia.", "check_against_measurements": "At this dose the method failed its check. With La, Al and Y, mean shifts from the blank were 0.37 V off, where predicting no shift gives 0.29, though the three came out in the measured order. From the stack with no layer, which wasn't the check's zero, they were 0.20 V off. The measured values were interpolated or scaled from other doses, and the other elements and quantities are unchecked at this one. Measured with Sr alone, in other stacks: the most negative of five caps of unknown dose (Kirsch et al., Applied Physics Letters, 2008), whose shifts were 0.25 to 0.6 V in size (Sivasubramani et al., VLSI Symposium 2007). No measured shift was compared for Zr.", "limits": "There is no silicon channel, gate metal or fixed charge, and the layer was put at the interface by hand. The potentials have no explicit long-range electrostatics. PET-MAD's energies favour large dipoles more than r²SCAN's do, so it probably exaggerates differences between layers. The slab's free faces can set its gap. The melt's height is fixed by an assumed volume for each oxide, which the added thickness mostly repeats.", "note": "This is one small glass. Its step scatters from glass to glass by 0.6 to 1.2 V, depending on the layer, so only the mean of many is a prediction. A state's shares are as the DFT code divides it among the atoms, and another division would give other shares.", "zero_of_the_shifts": "The blank only adds HfO₂ to HfO₂, which should shift nothing, yet its vacuum step lies 0.41 ± 0.05 V from that of the stack with no layer, for an unknown cause. So the zero of these shifts is unsure by about that much, and those from the blank were mostly more negative than the measured ones.", "threshold_shift_of_all_cells_V": {"mean": -0.906, "standard_error": 0.074, "cells": 127, "mean_from_the_stack_with_no_layer": -0.501}, "r2SCAN": {"vacuum_step_hafnia_less_silica_eV": -0.296, "slab_gap_eV": 4.141, "highest_filled_state_shares": {"Si": 0.0, "O": 0.96, "Hf": 0.04, "Zr": 0.0, "Sr": 0.0}, "lowest_empty_state_shares": {"Si": 0.06, "O": 0.53, "Hf": 0.17, "Zr": 0.19, "Sr": 0.05}, "threshold_shift_V": -1.019, "largest_force_left_eV_per_angstrom": 0.117, "dopants": {"Sr": {"effective_coordination_number": 5.63, "oxygen_bond_angstrom": 2.588, "share_of_its_oxygens_on_Si": 0.37, "share_of_its_oxygens_on_Hf": 0.53}, "Zr": {"effective_coordination_number": 5.09, "oxygen_bond_angstrom": 2.067, "share_of_its_oxygens_on_Si": 0.14, "share_of_its_oxygens_on_Hf": 0.71}}, "Si_O_Si_bridges": 44, "oxygens_on_one_Si": 8, "O_O_bonds": 0}, "structure_from_the_learned_potentials": {"cell_angstrom": [10.5, 10.5, 30.0], "elements": "Si Si Si Si O Si O O O O O O O O Si O Si O O O O Si Si O Si O Si Si O Si O Si O O Si O O Si Si O Si O O O Si O Si O O O O O O O O Si O O O Si O O O O O O Si O O O Si O O O O Hf Hf Hf O O Hf O Hf O Hf O O Hf O O Hf Hf O O Hf Hf O O Hf Hf O O O O Hf O O Hf O Hf O O Hf O O O O O O O Hf O O O O Hf Hf O O O O O Hf Hf O O O O O O O O Hf Hf Zr Zr Zr O O O O Sr O Sr O O O Sr Zr O Sr O O O O Sr O Zr O Sr O O Zr O", "tags": "101101010100101010011001100100000010100100011100110111110010110101011110122222222111122111122121111111221112212121212212111211212211122212122222111111111111111111111111111111", "positions_angstrom": [[5.561, 9.097, 12.61], [0.029, 0.477, 6.022], [1.996, 2.419, 12.473], [2.894, 1.423, 9.812], [0.359, 4.674, 5.383], [7.551, 2.759, 10.728], [9.82, 3.483, 7.405], [7.657, 1.196, 11.253], [0.684, 6.24, 7.592], [3.274, 2.493, 13.454], [0.181, 1.954, 5.37], [3.672, 9.9, 7.674], [0.597, 9.978, 9.378], [10.15, 7.222, 5.394], [4.951, 3.638, 9.256], [7.643, 7.976, 5.472], [10.347, 6.14, 9.01], [6.54, 6.491, 7.27], [8.519, 3.264, 5.102], [6.26, 9.433, 11.143], [8.75, 3.324, 14.919], [5.299, 6.483, 8.282], [2.772, 0.63, 7.073], [2.219, 6.473, 11.913], [7.77, 10.082, 10.984], [7.267, 3.893, 7.324], [9.726, 9.904, 8.543], [1.095, 5.264, 11.768], [4.418, 3.445, 7.773], [9.18, 8.419, 5.898], [9.658, 9.838, 5.223], [4.358, 3.107, 6.203], [4.987, 6.878, 5.191], [2.139, 1.494, 8.301], [8.27, 8.673, 13.59], [1.559, 10.446, 6.23], [4.077, 8.392, 12.48], [0.732, 6.16, 5.962], [6.57, 6.749, 5.681], [5.094, 7.999, 8.968], [3.713, 6.039, 5.854], [9.44, 8.628, 7.517], [3.912, 6.239, 7.458], [3.778, 2.81, 10.081], [3.893, 9.126, 9.059], [1.551, 8.967, 11.593], [8.556, 4.02, 8.279], [9.779, 0.637, 7.467], [7.404, 7.947, 20.483], [9.115, 7.431, 14.059], [2.232, 6.563, 5.461], [0.163, 5.286, 13.116], [5.323, 5.241, 9.387], [5.582, 10.485, 13.415], [8.667, 3.17, 9.649], [1.179, 8.636, 10.065], [7.074, 5.351, 5.031], [8.817, 5.601, 8.602], [8.654, 9.293, 12.088], [9.993, 3.36, 5.794], [10.48, 7.588, 9.763], [3.847, 0.041, 9.986], [3.708, 4.437, 5.506], [2.043, 1.386, 11.188], [3.584, 1.677, 6.114], [1.765, 8.108, 13.949], [7.146, 3.866, 5.7], [0.413, 5.239, 10.259], [2.584, 8.223, 9.385], [8.434, 9.944, 9.522], [2.468, 7.98, 12.515], [5.812, 2.971, 5.469], [4.119, 2.768, 20.869], [0.587, 6.623, 24.916], [7.59, 6.622, 24.909], [4.09, 0.004, 23.438], [5.839, 2.668, 24.539], [7.589, 0.006, 23.44], [5.839, 4.139, 23.146], [9.341, 6.667, 22.953], [9.338, 2.668, 24.545], [9.654, 8.106, 18.981], [2.302, 6.787, 20.822], [5.344, 2.21, 15.175], [7.466, 4.296, 19.442], [5.84, 6.666, 22.953], [9.34, 4.139, 23.155], [2.497, 8.266, 17.202], [4.367, 8.53, 17.981], [2.24, 3.0, 19.217], [3.982, 9.516, 19.712], [7.59, 5.254, 23.436], [7.585, 3.816, 24.966], [0.646, 5.474, 21.296], [0.59, 5.256, 23.441], [8.914, 2.85, 16.935], [5.484, 0.296, 19.229], [1.869, 3.867, 11.781], [1.227, 6.434, 15.045], [4.058, 4.167, 19.306], [0.497, 8.026, 21.172], [0.271, 2.319, 16.271], [2.336, 1.419, 22.956], [2.338, 9.392, 23.155], [9.217, 7.017, 20.779], [2.294, 10.018, 16.437], [5.766, 5.584, 19.253], [0.587, 0.006, 23.442], [5.841, 1.416, 22.956], [5.845, 6.759, 20.878], [2.335, 6.67, 22.958], [7.585, 0.354, 21.276], [4.089, 5.254, 23.437], [4.172, 7.962, 20.92], [4.091, 6.621, 24.912], [2.36, 0.234, 19.358], [9.338, 9.39, 23.15], [4.09, 3.813, 24.964], [4.075, 0.278, 21.373], [5.84, 9.388, 23.149], [5.904, 1.603, 20.766], [7.759, 7.505, 16.979], [5.882, 3.025, 19.144], [0.588, 1.373, 24.917], [7.647, 2.824, 20.876], [9.27, 1.573, 20.789], [2.339, 2.668, 24.542], [2.132, 8.234, 19.246], [7.588, 9.064, 24.966], [0.586, 9.066, 24.967], [9.448, 5.601, 19.31], [4.008, 5.462, 21.245], [0.626, 4.178, 19.708], [2.338, 7.918, 24.543], [4.09, 9.063, 24.966], [0.589, 3.816, 24.969], [7.814, 1.264, 16.863], [7.589, 1.373, 24.915], [2.266, 5.506, 19.253], [4.088, 1.371, 24.911], [2.339, 4.14, 23.153], [9.338, 1.419, 22.959], [5.839, 7.916, 24.539], [9.338, 7.917, 24.539], [9.333, 6.58, 17.396], [0.254, 3.521, 14.695], [4.127, 3.923, 15.262], [7.969, 4.578, 17.463], [10.256, 5.281, 15.97], [3.022, 6.823, 15.96], [5.423, 5.212, 14.732], [5.556, 7.377, 16.042], [7.595, 5.501, 21.244], [7.807, 5.259, 13.768], [7.276, 3.642, 12.008], [0.552, 7.652, 16.598], [2.1, 4.562, 14.886], [7.562, 9.609, 18.422], [2.357, 1.686, 20.848], [9.449, 3.049, 19.017], [0.462, 10.359, 14.943], [4.011, 3.802, 17.251], [9.572, 0.331, 19.23], [8.366, 9.99, 14.55], [0.528, 2.77, 21.11], [4.021, 1.125, 17.19], [6.188, 2.755, 9.796], [0.516, 9.512, 19.746], [6.642, 8.128, 13.432], [5.254, 2.075, 12.374], [0.58, 0.26, 21.348], [0.712, 1.995, 13.384], [6.707, 0.657, 15.23], [5.794, 9.941, 16.279]]}, "structure_after_r2SCAN": {"cell_angstrom": [10.5, 10.5, 30.0], "elements": "Si Si Si Si O Si O O O O O O O O Si O Si O O O O Si Si O Si O Si Si O Si O Si O O Si O O Si Si O Si O O O Si O Si O O O O O O O O Si O O O Si O O O O O O Si O O O Si O O O O Hf Hf Hf O O Hf O Hf O Hf O O Hf O O Hf Hf O O Hf Hf O O Hf Hf O O O O Hf O O Hf O Hf O O Hf O O O O O O O Hf O O O O Hf Hf O O O O O Hf Hf O O O O O O O O Hf Hf Zr Zr Zr O O O O Sr O Sr O O O Sr Zr O Sr O O O O Sr O Zr O Sr O O Zr O", "tags": "101101010100101010011001100100000010100100011100110111110010110101011110122222222111122111122121111111221112212121212212111211212211122212122222111111111111111111111111111111", "positions_angstrom": [[5.464, 8.986, 12.473], [0.029, 0.477, 6.022], [1.78, 2.284, 12.431], [2.876, 1.402, 9.813], [0.359, 4.674, 5.383], [7.484, 2.736, 10.726], [9.82, 3.483, 7.405], [7.56, 1.164, 11.234], [0.684, 6.24, 7.592], [3.028, 2.32, 13.446], [0.181, 1.954, 5.37], [3.672, 9.9, 7.674], [0.61, 9.938, 9.347], [10.15, 7.222, 5.394], [4.905, 3.638, 9.27], [7.643, 7.976, 5.472], [10.342, 6.119, 8.984], [6.54, 6.491, 7.27], [8.519, 3.264, 5.102], [6.226, 9.333, 11.041], [8.269, 2.86, 14.797], [5.299, 6.483, 8.282], [2.772, 0.63, 7.073], [2.181, 6.336, 11.763], [7.71, 10.053, 10.97], [7.267, 3.893, 7.324], [9.726, 9.904, 8.543], [1.008, 5.167, 11.655], [4.418, 3.445, 7.773], [9.18, 8.419, 5.898], [9.658, 9.838, 5.223], [4.358, 3.107, 6.203], [4.987, 6.878, 5.191], [2.139, 1.494, 8.301], [8.105, 8.558, 13.554], [1.559, 10.446, 6.23], [3.999, 8.23, 12.408], [0.732, 6.16, 5.962], [6.57, 6.749, 5.681], [5.092, 7.999, 8.949], [3.713, 6.039, 5.854], [9.44, 8.628, 7.517], [3.912, 6.239, 7.458], [3.726, 2.808, 10.095], [3.89, 9.12, 9.055], [1.522, 8.89, 11.575], [8.556, 4.02, 8.279], [9.779, 0.637, 7.467], [6.814, 7.538, 20.291], [9.078, 7.391, 13.994], [2.232, 6.563, 5.461], [-0.009, 5.295, 12.907], [5.298, 5.243, 9.39], [5.422, 10.393, 13.235], [8.606, 3.16, 9.646], [1.176, 8.595, 10.038], [7.074, 5.351, 5.031], [8.817, 5.601, 8.602], [8.564, 9.28, 12.112], [9.993, 3.36, 5.794], [10.477, 7.542, 9.771], [3.834, 0.023, 9.987], [3.708, 4.437, 5.506], [1.947, 1.304, 11.124], [3.584, 1.677, 6.114], [1.602, 7.849, 13.842], [7.146, 3.866, 5.7], [0.432, 5.129, 10.12], [2.585, 8.201, 9.356], [8.451, 9.944, 9.536], [2.387, 7.809, 12.45], [5.812, 2.971, 5.469], [3.527, 2.363, 20.726], [-0.026, 6.217, 24.738], [6.978, 6.217, 24.731], [3.477, -0.402, 23.26], [5.226, 2.263, 24.361], [6.977, -0.4, 23.262], [5.227, 3.733, 22.968], [8.729, 6.262, 22.775], [8.726, 2.262, 24.367], [9.058, 7.706, 18.772], [1.707, 6.403, 20.647], [4.982, 1.973, 15.14], [6.862, 3.898, 19.255], [5.228, 6.261, 22.775], [8.728, 3.734, 22.977], [2.021, 7.864, 17.043], [3.88, 8.126, 17.842], [1.653, 2.615, 19.087], [3.398, 9.128, 19.557], [6.977, 4.848, 23.258], [6.973, 3.41, 24.788], [0.026, 5.095, 21.125], [-0.023, 4.85, 23.263], [8.41, 2.444, 16.831], [4.902, -0.093, 19.068], [1.712, 3.741, 11.764], [0.723, 6.168, 14.793], [3.464, 3.781, 19.199], [-0.1, 7.634, 20.97], [-0.167, 2.027, 16.192], [1.724, 1.014, 22.778], [1.726, 8.986, 22.977], [8.635, 6.601, 20.6], [1.874, 9.626, 16.264], [5.186, 5.184, 19.081], [-0.025, -0.4, 23.264], [5.229, 1.01, 22.778], [5.257, 6.363, 20.705], [1.723, 6.264, 22.78], [6.984, -0.044, 21.095], [3.477, 4.849, 23.259], [3.585, 7.562, 20.754], [3.478, 6.215, 24.733], [1.774, -0.156, 19.179], [8.726, 8.985, 22.972], [3.478, 3.408, 24.786], [3.467, -0.128, 21.196], [5.228, 8.982, 22.971], [5.315, 1.212, 20.599], [7.274, 7.056, 16.612], [5.275, 2.629, 18.985], [-0.024, 0.968, 24.738], [7.062, 2.432, 20.683], [8.678, 1.167, 20.624], [1.727, 2.262, 24.364], [1.585, 7.845, 19.076], [6.975, 8.659, 24.788], [-0.026, 8.66, 24.789], [8.865, 5.204, 19.12], [3.412, 5.058, 21.057], [0.035, 3.776, 19.572], [1.726, 7.513, 24.365], [3.477, 8.657, 24.787], [-0.023, 3.41, 24.791], [7.273, 0.909, 16.891], [6.977, 0.968, 24.737], [1.658, 5.126, 19.09], [3.476, 0.966, 24.732], [1.727, 3.735, 22.974], [8.726, 1.013, 22.781], [5.227, 7.511, 24.361], [8.726, 7.512, 24.361], [8.841, 6.223, 17.212], [-0.211, 3.172, 14.631], [3.64, 3.676, 15.182], [7.449, 4.164, 17.275], [9.634, 5.02, 15.595], [2.562, 6.439, 15.798], [4.988, 4.903, 14.557], [5.005, 7.144, 15.796], [7.001, 5.098, 21.058], [7.472, 5.102, 13.969], [7.207, 3.628, 12.001], [0.094, 7.25, 16.469], [1.571, 4.243, 14.794], [6.97, 9.193, 18.269], [1.756, 1.28, 20.68], [8.893, 2.641, 18.875], [0.222, 9.978, 14.615], [3.436, 3.443, 17.131], [8.978, -0.08, 19.07], [8.08, 9.822, 14.575], [-0.07, 2.376, 20.968], [3.559, 0.787, 17.052], [6.134, 2.745, 9.785], [-0.067, 9.12, 19.553], [6.519, 7.99, 13.304], [5.179, 2.177, 12.521], [-0.015, -0.146, 21.162], [0.459, 1.798, 13.246], [6.303, 0.401, 15.168], [5.32, 9.612, 16.075]]}, "run_times": ["melt and quench of 2 cells with the learned potential PET-MAD, 64 runs (174 atoms): 2,868 to 5,263 s each on 4 vCPUs (AMD EPYC, Intel Xeon).", "r²SCAN relaxation, 127 runs (174 atoms): 126 to 1,047 s each on 16 vCPUs (AMD EPYC, Intel Xeon).", "HSE06 single point, 4 runs (174 atoms): 421 to 773 s each on 16 vCPUs (AMD EPYC)."]}